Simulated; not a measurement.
{"material": "amorphous SiO₂/largely crystalline HfO₂ with an oxide layer of 75% Mg and 25% Pr", "family": "dipole layers between amorphous silica and largely crystalline hafnia", "design": {"dopant": "Mg", "codopant": "Pr", "share": 25}, "added_cations_1e14_per_cm2": {"Mg": 5.44, "Pr": 1.81}, "method": "Learned potentials made this structure. NEP89 quenched the two films, and PET-MAD relaxed them, and then, with every mass set to 25 u, melted the middle of the stack at 5000 K, held it at 3200 K for 4.5 ps, cooled it to 1400 K in 9 ps and then to 100 K, and relaxed it. r²SCAN in our DFT code at 500 eV (PAW, Γ point, dipole correction) then relaxed it for up to 12 steps, towards 0.12 eV/Å. Atoms tagged 0 stayed where the potentials put them, and those tagged 2 moved as one body. The undoped stacks' and crystalline oxides' values were calculated beforehand in our DFT code, with the same PAW files. A threshold shift is the vacuum step of a blank, which is the same stack with a layer of HfO₂, less this stack's. The learned potential is poor for open 4f shells, so it melted La in place of Pr, and only the DFT relaxation tells the two apart. There Pr is trivalent, with its 4f electrons held in the core, so their levels are left out of the gap.", "check_against_measurements": "This method missed its check: for six elements, differences between mean shifts were 0.32 V off, where 0.25 was allowed and predicting no change gives 0.44. That supports a large change's direction, and not its size. The other quantities are unchecked. No measured shift was compared for Pr.", "limits": "There is no silicon channel, gate metal or fixed charge, and the layer was put at the interface by hand. The potentials have no explicit long-range electrostatics. PET-MAD's energies favour large dipoles more than r²SCAN's do, so it probably exaggerates differences between layers. The slab's free faces can set its gap. The melt's height is fixed by an assumed volume for each oxide, which the added thickness mostly repeats.", "note": "This is one small glass. Its step scatters from glass to glass by 0.6 to 1.2 V, depending on the layer, so only the mean of many is a prediction. A state's shares are as our DFT code divides it among the atoms, and another division would give other shares.", "caution": "Some of these results are doubtful; see the notes after them.", "zero_of_the_shifts": "The blank only adds HfO₂ to HfO₂, which should shift nothing, yet its vacuum step lies 0.26 ± 0.05 V from that of the stack with no layer, for an unknown cause. So the zero of these shifts is unsure by about that much, and those from the blank were mostly more negative than the measured ones.", "threshold_shift_of_all_cells_V": {"mean": -0.412, "standard_error": 0.072, "cells": 128, "mean_from_the_stack_with_no_layer": -0.147}, "r2SCAN": {"vacuum_step_hafnia_less_silica_eV": -0.588, "slab_gap_eV": 3.523, "highest_filled_state_shares": {"O": 0.94, "Si": 0.0, "Hf": 0.04, "Mg": 0.01, "Pr": 0.01}, "lowest_empty_state_shares": {"O": 0.57, "Si": 0.42, "Hf": 0.0, "Mg": 0.01, "Pr": 0.0}, "threshold_shift_V": -0.467, "largest_force_left_eV_per_angstrom": 0.06, "dopants": {"Mg": {"effective_coordination_number": 4.24, "oxygen_bond_angstrom": 1.994, "share_of_its_oxygens_on_Si": 0.58, "share_of_its_oxygens_on_Hf": 0.37}, "Pr": {"effective_coordination_number": 6.09, "oxygen_bond_angstrom": 2.445, "share_of_its_oxygens_on_Si": 0.25, "share_of_its_oxygens_on_Hf": 0.67}}, "Si_O_Si_bridges": 42, "oxygens_on_one_Si": 11, "O_O_bonds": 0}, "structure_from_the_learned_potentials": {"cell_angstrom": [10.5, 10.5, 28.0], "elements": "O Si O O O Si Si Si Si O O Si O O Si O O Si O O O Si O O O O O Si Si Si O O O O O Si O Si O Si O O O Si Si O O O Si Si O O Si O Si O O O O O O Si O O Si O O O O O O Si Hf O O Hf O Hf O Hf O O Hf O Hf O O O O O Hf Hf Hf O O Hf O O O Hf O Hf O Hf O O O O Hf Hf Hf Hf O Hf O O O Hf O O O O O Hf O Hf O O O O Hf O O O O Hf O O O O O Hf O O O Mg Pr Mg Mg O O O O Mg Mg Pr O O Mg O O", "tags": "00010110100001111010110111100011010001011100000110011110100001100101011122221121112222111111222122112222111122111222211221212211111221112122221111111111111111111", "positions_angstrom": [[9.705, 2.914, 5.084], [5.353, 4.503, 6.495], [2.316, 9.972, 5.609], [6.057, 3.649, 10.412], [0.91, 6.389, 7.425], [8.794, 5.825, 12.954], [4.784, 2.657, 10.708], [0.956, 6.766, 5.826], [2.38, 7.246, 11.331], [6.154, 0.969, 7.691], [7.594, 1.298, 5.522], [10.492, 2.656, 8.235], [0.578, 3.699, 7.139], [7.53, 0.709, 10.649], [5.899, 5.909, 14.058], [1.632, 7.242, 9.866], [1.997, 10.228, 10.325], [9.18, 1.547, 5.861], [5.375, 10.075, 9.855], [6.654, 5.392, 6.116], [0.96, 3.544, 11.471], [2.086, 10.001, 12.0], [1.204, 1.643, 8.613], [9.336, 2.154, 11.783], [9.431, 7.31, 12.939], [4.951, 4.795, 13.481], [1.569, 8.379, 12.222], [7.882, 5.614, 7.121], [3.874, 9.891, 6.146], [2.011, 6.292, 8.611], [3.914, 7.55, 11.309], [6.346, 6.216, 9.752], [5.508, 2.968, 5.978], [2.2, 5.688, 11.95], [10.183, 0.298, 5.511], [0.75, 9.684, 6.075], [4.953, 0.424, 5.443], [7.448, 7.272, 9.312], [9.308, 1.839, 7.46], [2.218, 4.389, 10.934], [8.887, 10.12, 12.546], [3.53, 3.505, 11.244], [0.666, 5.363, 5.002], [6.073, 1.426, 6.125], [3.725, 6.947, 6.308], [9.153, 5.271, 6.277], [5.13, 4.514, 8.116], [2.17, 4.831, 9.361], [9.874, 3.527, 11.12], [10.303, 4.247, 5.818], [4.221, 5.457, 5.851], [9.839, 3.404, 9.502], [0.897, 0.101, 9.152], [8.05, 8.244, 10.312], [6.3, 4.659, 9.211], [3.804, 10.355, 7.71], [9.997, 0.157, 10.019], [2.442, 7.147, 5.372], [4.506, 8.368, 6.071], [0.769, 9.697, 7.708], [0.193, 8.203, 5.609], [6.118, 0.157, 11.196], [6.248, 9.523, 12.323], [7.91, 7.113, 7.772], [4.909, 0.551, 8.66], [5.286, 1.5, 11.732], [7.689, 4.542, 8.342], [4.346, 1.917, 9.334], [3.37, 6.848, 7.904], [3.538, 10.129, 12.674], [9.119, 4.905, 11.581], [9.031, 0.621, 11.265], [0.904, 6.501, 22.559], [0.895, 2.498, 20.991], [0.903, 5.024, 21.175], [4.401, 1.247, 22.571], [2.56, 0.147, 15.596], [2.63, 10.183, 17.506], [2.653, 5.35, 22.991], [1.02, 2.442, 18.769], [4.432, 3.572, 17.275], [7.901, 8.687, 17.309], [6.151, 3.91, 21.465], [6.153, 0.098, 22.997], [0.9, 1.243, 22.571], [7.899, 10.277, 21.177], [6.143, 3.697, 19.301], [2.69, 3.666, 19.311], [2.71, 8.838, 19.34], [2.387, 6.328, 18.607], [6.041, 4.862, 17.518], [4.399, 2.193, 18.844], [7.902, 6.499, 22.562], [4.398, 7.747, 20.983], [0.901, 10.279, 21.169], [7.939, 3.482, 15.122], [2.65, 2.54, 22.945], [7.897, 2.5, 20.985], [0.966, 0.24, 12.873], [9.686, 9.849, 17.174], [6.154, 7.79, 22.939], [7.901, 1.248, 22.569], [4.402, 10.275, 21.182], [2.651, 3.908, 21.469], [9.663, 3.183, 19.294], [2.645, 5.708, 15.51], [1.276, 3.458, 17.07], [9.093, 4.816, 14.152], [6.151, 9.162, 21.467], [9.65, 9.164, 21.455], [6.329, 10.219, 17.539], [2.737, 4.807, 17.291], [2.65, 1.133, 18.998], [4.402, 6.494, 22.566], [2.645, 7.792, 22.936], [9.644, 2.544, 22.947], [7.897, 7.75, 20.976], [0.83, 7.55, 18.898], [4.488, 6.153, 17.303], [9.652, 5.355, 22.989], [4.401, 5.023, 21.176], [6.742, 2.251, 14.256], [9.652, 7.795, 22.926], [4.376, 7.579, 18.822], [4.398, 2.496, 20.986], [2.65, 9.161, 21.461], [6.011, 8.877, 19.244], [9.226, 2.05, 15.201], [9.679, 6.458, 18.616], [6.172, 1.177, 19.082], [8.051, 7.539, 18.906], [9.653, 0.1, 22.987], [6.152, 5.348, 22.99], [9.672, 8.99, 19.324], [8.221, 0.735, 17.745], [7.827, 2.4, 18.841], [2.647, 0.098, 22.99], [9.681, 9.839, 15.211], [7.901, 5.027, 21.174], [0.904, 7.749, 20.972], [6.148, 2.541, 22.94], [9.65, 3.912, 21.47], [6.441, 6.344, 18.796], [7.6, 3.542, 17.153], [7.167, 6.282, 12.998], [10.376, 9.079, 13.468], [4.567, 1.235, 14.545], [3.869, 7.259, 15.786], [3.113, 4.646, 13.914], [5.108, 7.336, 14.29], [0.969, 8.72, 17.286], [2.874, 2.78, 14.331], [4.489, 0.771, 17.321], [7.866, 8.383, 12.266], [8.046, 0.532, 14.58], [0.97, 1.683, 14.928], [6.43, 10.411, 15.582], [6.56, 5.313, 15.487], [4.656, 8.512, 12.754], [4.13, 8.692, 17.157], [0.581, 0.822, 17.556]]}, "structure_after_r2SCAN": {"cell_angstrom": [10.5, 10.5, 28.0], "elements": "O Si O O O Si Si Si Si O O Si O O Si O O Si O O O Si O O O O O Si Si Si O O O O O Si O Si O Si O O O Si Si O O O Si Si O O Si O Si O O O O O O Si O O Si O O O O O O Si Hf O O Hf O Hf O Hf O O Hf O Hf O O O O O Hf Hf Hf O O Hf O O O Hf O Hf O Hf O O O O Hf Hf Hf Hf O Hf O O O Hf O O O O O Hf O Hf O O O O Hf O O O O Hf O O O O O Hf O O O Mg Pr Mg Mg O O O O Mg Mg Pr O O Mg O O", "tags": "00010110100001111010110111100011010001011100000110011110100001100101011122221121112222111111222122112222111122111222211221212211111221112122221111111111111111111", "positions_angstrom": [[9.705, 2.914, 5.084], [5.353, 4.503, 6.495], [2.316, 9.972, 5.609], [6.106, 3.633, 10.38], [0.91, 6.389, 7.425], [9.052, 5.901, 12.782], [4.848, 2.654, 10.707], [0.956, 6.766, 5.826], [2.476, 7.202, 11.248], [6.154, 0.969, 7.691], [7.594, 1.298, 5.522], [10.492, 2.656, 8.235], [0.578, 3.699, 7.139], [7.607, 0.704, 10.56], [6.162, 5.842, 13.774], [1.602, 7.221, 9.857], [2.124, 10.174, 10.178], [9.18, 1.547, 5.861], [5.423, 10.065, 9.823], [6.654, 5.392, 6.116], [1.025, 3.512, 11.396], [2.29, 9.988, 11.835], [1.204, 1.643, 8.613], [9.354, 2.203, 11.697], [9.689, 7.373, 12.738], [5.279, 4.763, 13.05], [1.778, 8.38, 12.158], [7.882, 5.614, 7.121], [3.874, 9.891, 6.146], [2.011, 6.292, 8.611], [4.01, 7.46, 11.092], [6.385, 6.224, 9.761], [5.508, 2.968, 5.978], [2.285, 5.666, 11.878], [10.183, 0.298, 5.511], [0.75, 9.684, 6.075], [4.953, 0.424, 5.443], [7.476, 7.287, 9.313], [9.308, 1.839, 7.46], [2.271, 4.371, 10.872], [9.024, 10.154, 12.469], [3.582, 3.499, 11.239], [0.666, 5.363, 5.002], [6.073, 1.426, 6.125], [3.725, 6.947, 6.308], [9.153, 5.271, 6.277], [5.13, 4.514, 8.116], [2.212, 4.814, 9.308], [9.94, 3.558, 11.052], [10.303, 4.247, 5.818], [4.221, 5.457, 5.851], [9.847, 3.446, 9.449], [0.952, 0.094, 9.114], [8.097, 8.277, 10.279], [6.308, 4.674, 9.206], [3.804, 10.355, 7.71], [10.079, 0.159, 9.997], [2.442, 7.147, 5.372], [4.506, 8.368, 6.071], [0.769, 9.697, 7.708], [0.193, 8.203, 5.609], [6.209, 0.151, 11.132], [6.374, 9.523, 12.254], [7.91, 7.113, 7.772], [4.909, 0.551, 8.66], [5.402, 1.496, 11.698], [7.689, 4.542, 8.342], [4.354, 1.906, 9.352], [3.37, 6.848, 7.904], [3.764, 10.069, 12.441], [9.259, 4.99, 11.4], [9.097, 0.659, 11.196], [1.296, 6.195, 22.178], [1.287, 2.193, 20.61], [1.295, 4.718, 20.794], [4.793, 0.941, 22.19], [2.916, -0.175, 15.277], [3.017, 9.907, 17.188], [3.045, 5.044, 22.61], [1.411, 2.176, 18.434], [4.802, 3.316, 16.892], [8.289, 8.449, 16.951], [6.543, 3.604, 21.084], [6.545, -0.207, 22.617], [1.292, 0.938, 22.19], [8.291, 9.972, 20.796], [6.505, 3.437, 18.925], [3.081, 3.391, 18.931], [3.092, 8.543, 18.971], [2.717, 6.024, 18.22], [6.374, 4.622, 17.156], [4.788, 1.94, 18.465], [8.294, 6.194, 22.181], [4.79, 7.442, 20.603], [1.293, 9.973, 20.789], [8.29, 3.388, 14.787], [3.042, 2.235, 22.565], [8.289, 2.194, 20.605], [1.177, 0.272, 12.662], [10.075, 9.604, 16.886], [6.546, 7.484, 22.558], [8.293, 0.943, 22.189], [4.794, 9.969, 20.802], [3.043, 3.602, 21.089], [10.053, 2.925, 18.927], [2.96, 5.474, 15.171], [1.635, 3.172, 16.715], [9.392, 4.874, 13.942], [6.543, 8.856, 21.086], [10.042, 8.859, 21.075], [6.724, 9.97, 17.194], [3.095, 4.525, 16.91], [3.051, 0.865, 18.654], [4.794, 6.189, 22.185], [3.037, 7.487, 22.556], [10.036, 2.238, 22.566], [8.289, 7.444, 20.596], [1.205, 7.254, 18.517], [4.82, 5.903, 16.962], [10.044, 5.049, 22.608], [4.793, 4.718, 20.795], [7.038, 2.136, 14.051], [10.044, 7.489, 22.546], [4.792, 7.315, 18.466], [4.79, 2.19, 20.605], [3.042, 8.855, 21.081], [6.413, 8.612, 18.884], [9.624, 2.022, 14.803], [10.044, 6.194, 18.194], [6.568, 0.931, 18.694], [8.433, 7.266, 18.525], [10.045, -0.206, 22.606], [6.544, 5.043, 22.609], [10.053, 8.705, 18.957], [8.636, 0.52, 17.389], [8.213, 2.181, 18.457], [3.039, -0.208, 22.609], [10.055, 9.779, 14.959], [8.293, 4.721, 20.793], [1.296, 7.443, 20.592], [6.54, 2.235, 22.56], [10.042, 3.606, 21.089], [6.806, 6.098, 18.425], [7.983, 3.37, 16.798], [7.439, 6.376, 12.822], [10.623, 9.071, 13.233], [4.918, 0.958, 14.331], [4.085, 7.057, 15.503], [3.502, 4.402, 13.612], [5.315, 7.227, 14.033], [1.359, 8.455, 16.928], [3.29, 2.584, 14.161], [4.868, 0.533, 16.942], [8.013, 8.404, 12.244], [8.418, 0.478, 14.356], [1.363, 1.5, 14.779], [6.845, 10.197, 15.265], [6.827, 5.169, 15.154], [4.816, 8.396, 12.517], [4.548, 8.462, 16.835], [0.98, 0.57, 17.236]]}, "notes_on_the_results": {"known_limit": "Where our DFT code holds a lanthanide's 4f shell in the core, it uses pslibrary's PAW files with an added f projector. That projector was set by agreement with VASP, so a repeat in VASP isn't wholly independent. "}, "run_times": ["melt and quench of 2 cells with the learned potential PET-MAD, 64 runs (161 atoms): 2,188 to 4,863 s each on 4 vCPUs (AMD EPYC, Intel Xeon).", "r²SCAN relaxation in our DFT code, 128 runs (161 atoms): 121 to 919 s each on 16 vCPUs (AMD EPYC, Intel Xeon).", "HSE06 single point in our DFT code, 4 runs (161 atoms): 596 to 662 s each on 16 vCPUs (AMD EPYC)."]}